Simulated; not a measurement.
{"compound": "C4H9F3Si", "formula": "C4H9F3Si", "g_per_mol": 142.2, "smiles": "C[Si](C)(C)C(F)(F)F", "crystal": "The start is a measured structure (Woski and Mitzel, 2009, Zeitschrift fuer Naturforschung, Teil B. Anorganische Chemie, Organische Chemie (42,1987-) 64 83; COD 7221524). As it's used here, it's in P2_1/m and is made of molecules, with 2 C4H9F3Si in a primitive cell.", "method": "Plane-wave PAW DFT in VASP 6.6.1, at 520 eV, without spin–orbit coupling. rev-vdW-DF2 relaxed the crystal, with its cell and in its starting symmetry unless a mode at Γ proved clearly unstable, and the free molecule. r²SCAN-D4, r²SCAN+rVV10 and, in all but the dearest crystals, PBE0-D4 are single points on those structures. The compound is taken to stay this crystal and to evaporate whole: melting, other crystal forms, the loss of a ligand and decomposition weren't calculated, so a value doesn't show that it can be sublimed. Each molecule is in a cube that keeps it over 9 Å from its images, with a dipole correction. The crystal's k-mesh is 3×3×2 for its energies, in a primitive cell of 6.2×6.3×9.3 Å. PBE0's exact exchange is cut off at 7 Å in both phases. No larger or smaller molecule was tried in the vapour. Every method shares rev-vdW-DF2's harmonic vibrations. The crystal has no thermal expansion or disorder, which overstates the entropy of sublimation and the pressure. The gas is ideal, with one conformer and any mirror image. Above its melting point the real pressure is the liquid's, which is lower. The vibrations come from finite differences, of 0.015 Å in the gas and 0.015 Å in the crystal, in a cell of 136 atoms at one k-point, with Phonopy and no dipole–dipole correction. Imaginary modes count as real, and none as under 8 cm⁻¹. By our own approximation, each group that can turn has a weak further spring, so that its entropy tends to a free rotor's and doesn't grow without limit.", "known_errors": ["In a check against measurements, rev-vdW-DF2 met our marks for enthalpies and temperatures, but missed our mark for changes between like compounds. They're mostly halides, carbonyls, cyclopentadienyls and β-diketonates, with no amide or alkoxide. Some vibrations, single points and gases' shapes were redone after its first scores.", "On 69 measured crystals the enthalpy's mean error was 13% in rev-vdW-DF2, 13% in r²SCAN-D4, 19% in r²SCAN+rVV10 and 11% in PBE0-D4, with biases of +8%, +3%, +17% and +3%. Part of that is the measurements', as two of one compound differ by 13% on average, in the 39 that have several. In rev-vdW-DF2 the change between 92 like pairs was off by 14 kJ/mol (81% of its mean size), with the right sign in 40 of the 53 changes of 10 kJ/mol or more.", "On 29, the kelvins at which a measured pressure is reached were off by 8%, 12%, 8% and 12%, in that order of methods, and the pressures by a mean 1.0, 1.6, 1.0 and 1.7 powers of ten. For the 16 metal-organics, hypothetical packings included, log10 of the calculated pressure over the measured one averaged +1.2, +1.9, +0.1 and +2.4, and 9 M(acac)3's entropies of sublimation were 12 to 20% too high, which r²SCAN+rVV10's high enthalpies offset.", "Hypothetical packings were off by 24% in 25 enthalpies and 15% in 6 temperatures, in rev-vdW-DF2. The worst temperature, ZrBr4's, was off by -44%.", "A second DFT program, our DFT code, repeated 44 early crystals' static energies on the same structures. It differed by a mean 1.5% in r²SCAN+rVV10, but was always lower in rev-vdW-DF2: by 4 to 7% for compounds with carbon, and by up to 18% for halides.", "In small crystals, 680 eV (six tested) or finer grids (five) moved the static energies by 0.6% at most. Another 3 Å on the least vacuum and the mesh's least repeat (eleven) moved them by up to 0.3%, or 2% in SbI3. A larger cell for the vibrations moved six crystals' entropies by up to 1.6%, and their lowest optical modes by up to 7%, but in 39 whose first cell had forces of over 0.04 eV/Å it moved the entropy by up to 6%, and in 17 of those a low mode by 10 to 58%. ", "For a random 30 early molecules of over 35 atoms, a longer search of the gas's shapes, from another seed, gained at most 0.6 kJ/mol (0.3% of the static energy). "], "spin": {"net_unpaired_electrons": "0", "about": "No other spin of the crystal's own molecule was calculated."}, "sublimation": [{"change": "C4H9F3Si, crystal → C4H9F3Si, gas", "static_energy_kJ_per_mol": {"rev-vdW-DF2": 55.3, "r²SCAN-D4": 50.9, "r²SCAN+rVV10": 58.0, "PBE0-D4": 48.1, "range": "9.9 kJ/mol, 19% of their mean size"}, "enthalpy_at_298_K_kJ_per_mol": {"rev-vdW-DF2": 50.2, "r²SCAN-D4": 45.8, "r²SCAN+rVV10": 52.9, "PBE0-D4": 43.0, "range": "9.9 kJ/mol, 21% of their mean size"}, "entropy_at_298_K_and_1_bar_J_per_mol_K": 171, "zero_point_change_kJ_per_mol": -2.8}], "vapour_pressure_over_the_crystal": {"°C": [-100, -50, 0, 25], "log10_Pa": {"r²SCAN-D4": [-0.1, 3.2, 5.2, 5.9], "r²SCAN+rVV10": [-2.2, 1.5, 3.8, 4.6], "PBE0-D4": [0.8, 3.8, 5.7, 6.4]}, "K_at_which_it_is_133_Pa_(1_Torr)": {"rev-vdW-DF2": 223, "r²SCAN-D4": 204, "r²SCAN+rVV10": 235, "PBE0-D4": 192, "range": "43 K, 20% of their mean size"}}, "parts_of_the_first_static_energy_kJ_per_mol": {"parting_the_rigid_molecules_in_rev-vdW-DF2": 56.1, "their_relaxing_in_the_gas_in_rev-vdW-DF2": -0.8, "the_D4_term_of_r²SCAN-D4": 27.5, "the_D4_term_of_PBE0-D4": 45.6}, "in_rev-vdW-DF2": {"mean_bonds_Å": {"measured": {"Si–C": 1.855}, "relaxed_crystal": {"Si–C": 1.889}, "gas": {"Si–C": 1.889}}, "crystal": {"density_g_per_cm3": 1.322, "short_contacts_between_molecules_Å": {"F···H": 2.62, "H···H": 2.4, "C···H": 3.08}, "lowest_optical_modes_at_Γ_cm-1": "36 42 42 46 53 55 58 60 62 75 92 131", "space_group": "P2_1/m", "hall_symbol": "-P 2yb", "cell_Å_and_degrees": [6.208, 9.346, 6.344, 90.0, 104.01, 90.0], "fractional_sites": "Si 0.3034 0.7500 0.7219; F 0.4047 0.6322 0.3506; F 0.0881 0.7500 0.2788; C 0.6033 0.7500 0.8672; C 0.1547 0.5832 0.7669; C 0.2996 0.7500 0.4135; H 0.6882 0.8457 0.8261; H 0.6213 0.7500 0.0443; H 0.1457 0.5774 0.9380; H 0.9838 0.5816 0.6649; H 0.2412 0.4869 0.7306"}, "gas": {"C4H9F3Si": {"search": "The learned potential OrbMol-v2 relaxed 16 shaken starts, with any groups turned, and no other isomer tried. DFT relaxed the shape that it has in the crystal's start, and the potential's lowest. They ended within 0.3 kJ/mol.", "dipole_D": 3.29, "symmetry_within_0.3_Å": {"symmetry_number": 3}, "lowest_modes_cm-1": "40 115 115 127 146 146 184 189 189 276 276 371", "structure_Å": "Si 0.600 -0.664 -0.415; F 0.059 1.437 1.331; F -1.643 0.063 1.067; F -1.138 1.509 -0.517; C 1.953 0.319 -1.253; C -0.453 -1.624 -1.627; C 1.240 -1.725 0.986; C -0.582 0.643 0.402; H 2.507 0.932 -0.526; H 1.539 0.990 -2.020; H 2.673 -0.354 -1.746; H -0.877 -0.961 -2.395; H 0.148 -2.393 -2.138; H -1.285 -2.130 -1.115; H 0.415 -2.232 1.509; H 1.791 -1.121 1.722; H 1.925 -2.500 0.604"}}}, "run_times": ["r²SCAN single point on a molecule, to choose its spin, in VASP (17 atoms): 32 s on 16 vCPUs (AMD EPYC).", "rev-vdW-DF2 relaxation of a crystal and its cell in VASP (34 atoms): 211 s on 16 vCPUs (AMD EPYC).", "rev-vdW-DF2 force constants of a crystal by finite differences in VASP (136 atoms): 3,241 s on 16 vCPUs (AMD EPYC).", "phonons and free energies from the force constants, in Phonopy (34 atoms): 4 s on 4 vCPUs (AMD EPYC).", "single points on a crystal, up to r²SCAN+rVV10, in VASP (34 atoms): 79 s on 16 vCPUs (AMD EPYC).", "single points on a crystal, up to PBE0, in VASP (34 atoms): 656 s on 16 vCPUs (AMD EPYC).", "rev-vdW-DF2 single point on a molecule in its crystal's shape, in VASP (17 atoms): 55 s on 16 vCPUs (Intel Xeon).", "a search of a molecule's shapes, with the learned potential OrbMol-v2 (17 atoms): 19 s on 8 vCPUs (AMD EPYC).", "rev-vdW-DF2 relaxation of a molecule in VASP, 2 runs (17 atoms): 226 to 235 s each on 16 vCPUs (AMD EPYC).", "rev-vdW-DF2 force constants of a molecule by finite differences in VASP (17 atoms): 906 s on 16 vCPUs (AMD EPYC).", "single points on a molecule, up to r²SCAN+rVV10, in VASP (17 atoms): 136 s on 16 vCPUs (Intel Xeon).", "single points on a molecule, up to PBE0, in VASP (17 atoms): 70 s on 16 vCPUs (AMD EPYC)."]}